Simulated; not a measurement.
{"film": "amorphous In₂O₃", "defect": "an oxygen vacancy", "method": "Plane-wave PAW DFT in VASP 6.6.1, with the potentials In_d, Ga_d_GW, Zn, O and H, at 450 eV, in a periodic amorphous cell of about 72 metal atoms, made self-consistent at the one k-point (¼, ¼, ¼). Each run begins with a rough one in PBEsol, which in a charged cell gives a BRMIX warning, as it starts from neutral atoms. Every run is a single point at a structure that r²SCAN relaxed in our DFT code, in a cell that a learned potential had quenched. A defect's structure is a minimum from a search about one site. It needn't be the lowest there, nor its charge the stable one. The cell has one defect for about 100 O, and a uniform background cancels any charge. Its O are matched to the perfect film's by the least movement, which also names any vacant site, and a distance from the defect is from the nearest of that site and its H. The O K edge is the absorption of X-rays by one O's 1s electron, in the dipole approximation, as the mean of three polarisations. The cell is made self-consistent, without spin, with a whole 1s electron or half of one taken from that O and from the cell, in the meta-GGA r²SCAN or LAK. With that density held, the empty levels are found at four special k-points. A line's energy is its level, plus the cost in total energy of the whole hole in the same functional, plus one constant for each method, which puts crystalline ZnO's highest peak at 537.6 eV, the median of seven published spectra, which span 1.1 eV. Lines are Gaussians, 1 eV wide at half height, and there are no vibrations or excitations of a second electron. Everything is for 528 to 548 eV. The edge is where the cross-section first reaches 0.25 Mb, the mean energy is weighted by it, and a peak is a maximum that stands out by 3% of the highest. An initial-state shift is the depth of r²SCAN's 1s level with no hole, less the mean in the perfect cell. For that, the levels of the half of the atoms that lie furthest from the defect are aligned with the perfect cell's. The O is the hydroxyl's, or at a vacancy the one within 4 Å whose level the vacancy changes most, up or down. It's compared with the O at the same site of the perfect film. A film's spectrum would be the mean over all its O. The initial-state shifts aren't corrected for the charged defect's periodic images or background. In, Ga and Zn count as bonded to O within 2.65, 2.35 and 2.5 Å, and to H within 2.45, 2.2 and 2.25, and H to O within 1.3.", "film's_making": "The film is modelled by 7 cubic, periodic and stoichiometric cells of 180 atoms, with no surface and no hydrogen of their own. A learned potential cooled each from a melt, at 30 K/ps from 1,900 to 700 K, at no pressure. Most compositions were cooled more slowly, but those like this one then tend to crystallise. 5 more of this film's cells were dropped for beginning to crystallise. r²SCAN relaxed the cells to zero pressure, though a cube keeps a shear stress of about 1 GPa, and aged them: it put a vacancy (neutral, and +2) or a proton at each O, or a hydride beside each metal atom, relaxed, undid that and relaxed again, and kept any form that was over 0.04 eV lower with no O–O or metal–metal bond. A wider search can still find lower ones. A sputtered or ALD film isn't made so, and its structure may differ.", "known_errors": "At three sites in r²SCAN with a whole hole, a 3×3×3 mesh in place of the four k-points changed the cross-section by 1% on average, and moved the edge and peaks by at most 0.1 eV, though a faint peak can come or go. No larger cell was tried, and no second code has repeated a spectrum.", "lab_check": "Six measured peaks of crystalline β-Ga₂O₃, In₂O₃ and Mg(OH)₂ were compared with our nearest ones. On the scale that we had fixed beforehand, from the highest peaks of ZnO and MgO, r²SCAN's with a whole hole were 1.0 eV off on average, or 30% of the peaks' spacing, which misses our bar of 15%. That matched different peaks of MgO, so after seeing the spectra we set the scale here on ZnO alone. On it the miss is 0.5 eV (15%) with a whole hole in either functional, which is no fresh test. Half a hole does as well on the oxides, but gives no separate first peak in the hydroxide. The heights weren't checked, and we found no measured spectrum of a film like these or of a defect.", "series": "O K edges: oxygen vacancies in amorphous In₂O₃", "cell": {"name": "cell 4, site 148", "atoms_with_no_defect": "In72 O108", "side_Å": 13.44, "film's_density_g/cm³": 6.77}, "charge": "+2", "metals_about_the_vacant_site_in_the_perfect_film": "In4", "atoms_within_4_Å_of_the_defect_or_described_below,_by_their_numbers_in_this_cell,_xyz_in_Å": "the vacant site: 0.00 0.00 0.00; O 141: -1.03 -1.05 -0.74; In 40: 1.07 -1.13 -1.13; O 146: 1.07 1.52 0.53; In 5: -0.84 1.77 1.22; O 96: -0.75 -0.06 2.47; In 55: -2.11 0.60 -1.38; O 95: 1.33 -2.18 0.65; O 124: 1.17 0.56 -2.38; In 50: -2.20 -1.18 1.28; O 94: -1.17 2.52 -0.82; O 164: -2.70 0.80 0.72; In 36: 0.89 -1.24 2.62; In 68: 1.07 2.65 -1.30; O 169: 3.23 -0.70 -0.77; In 2: 3.14 1.19 0.88; O 87: 2.72 -0.41 2.20; O 79: -1.22 -3.16 1.14; O 105: -1.67 1.25 -3.37", "about_this_form": ["A wider search in r²SCAN has since found a lower form at this site and charge."], "O": "atom 96", "is": "the most changed O within 4 Å", "neighbours_(and_how_many_O_each_metal_has)": "In at 2.03 Å (5 O), In at 2.19 Å (6 O), In at 2.21 Å (6 O), In at 2.22 Å (5 O)", "from_the_defect_Å": 2.58, "in_the_perfect_film": "In at 2.05 Å (6 O), In at 2.11 Å (6 O), In at 2.20 Å (6 O), In at 2.23 Å (6 O)", "moved_from_there_Å": 0.25, "initial-state_shift_in_r²SCAN_eV": 0.72, "of_which_the_change_from_the_perfect_film_eV": 0.75, "absorption_in_the_perfect_film": {"cross-section_in_Mb_at_every_0.5_eV_from_528_eV": {"r²SCAN, whole hole": "0.00 0.00 0.00 0.00 0.00 0.02 0.04 0.09 0.19 0.36 0.64 0.96 1.03 0.85 0.71 0.64 0.62 0.72 0.94 0.96 0.91 0.92 0.88 0.75 0.61 0.51 0.48 0.48 0.45 0.37 0.29 0.25 0.21 0.19 0.19 0.21 0.24 0.26 0.26 0.28 0.31", "r²SCAN, half a hole": "0.00 0.00 0.00 0.01 0.02 0.04 0.08 0.14 0.21 0.35 0.62 0.93 1.00 0.85 0.75 0.67 0.64 0.79 0.96 1.02 1.12 1.21 1.17 1.00 0.82 0.69 0.66 0.69 0.63 0.49 0.38 0.30 0.26 0.24 0.24 0.26 0.28 0.27 0.29 0.31 0.32", "LAK, whole hole": "0.00 0.00 0.00 0.00 0.00 0.02 0.04 0.10 0.19 0.35 0.61 0.90 0.98 0.85 0.74 0.68 0.65 0.73 0.90 0.89 0.83 0.86 0.82 0.70 0.58 0.49 0.46 0.47 0.45 0.38 0.30 0.25 0.21 0.19 0.20 0.21 0.24 0.26 0.26 0.28 0.31"}, "peaks_in_eV_(and_Mb)": {"r²SCAN, whole hole": "533.8 (1.04), 537.3 (0.98)", "r²SCAN, half a hole": "533.8 (1.02), 538.6 (1.22)", "LAK, whole hole": "533.9 (0.99), 537.2 (0.93), 538.5 (0.86)"}, "edge_eV": {"r²SCAN, whole hole": 532.2, "r²SCAN, half a hole": 532.18, "LAK, whole hole": 532.21}, "mean_energy_eV": {"r²SCAN, whole hole": 538.24, "r²SCAN, half a hole": 538.52, "LAK, whole hole": 538.26}}, "absorption_with_the_defect": {"cross-section_in_Mb_at_every_0.5_eV_from_528_eV": {"r²SCAN, whole hole": "0.00 0.00 0.00 0.00 0.00 0.01 0.03 0.09 0.23 0.45 0.64 0.80 1.03 1.11 0.98 0.91 0.98 0.97 0.88 0.78 0.66 0.59 0.56 0.52 0.51 0.53 0.49 0.40 0.32 0.28 0.25 0.22 0.19 0.17 0.17 0.17 0.20 0.25 0.29 0.31 0.35", "r²SCAN, half a hole": "0.00 0.00 0.00 0.00 0.01 0.02 0.06 0.14 0.25 0.39 0.56 0.77 0.97 1.08 1.05 1.03 1.10 1.16 1.15 1.00 0.89 0.84 0.75 0.67 0.70 0.73 0.66 0.54 0.43 0.36 0.30 0.25 0.21 0.19 0.19 0.21 0.24 0.27 0.29 0.32 0.38", "LAK, whole hole": "0.00 0.00 0.00 0.00 0.00 0.01 0.04 0.10 0.25 0.45 0.60 0.75 1.00 1.09 0.99 0.98 1.01 0.93 0.82 0.71 0.60 0.54 0.52 0.49 0.49 0.51 0.47 0.39 0.32 0.28 0.25 0.23 0.20 0.18 0.16 0.17 0.20 0.24 0.28 0.30 0.35"}, "peaks_in_eV_(and_Mb)": {"r²SCAN, whole hole": "534.4 (1.12), 536.2 (0.99)", "r²SCAN, half a hole": "534.6 (1.08), 536.7 (1.18), 540.4 (0.73)", "LAK, whole hole": "534.4 (1.10), 535.9 (1.01)"}, "edge_eV": {"r²SCAN, whole hole": 532.05, "r²SCAN, half a hole": 531.99, "LAK, whole hole": 532.0}, "mean_energy_eV": {"r²SCAN, whole hole": 537.9, "r²SCAN, half a hole": 538.12, "LAK, whole hole": 537.88}}, "change_from_the_perfect_film_eV": {"edge": {"r²SCAN, whole hole": -0.15, "r²SCAN, half a hole": -0.19, "LAK, whole hole": -0.2}, "mean energy": {"r²SCAN, whole hole": -0.34, "r²SCAN, half a hole": -0.4, "LAK, whole hole": -0.38}}, "run_times": ["r²SCAN ground state, with core levels and field gradients, in VASP, 2 runs (179 to 180 atoms): 369 to 721 s each on 16 vCPUs (AMD EPYC, Intel Xeon).", "r²SCAN single point with a core hole, and its absorption at that density, in VASP, 2 runs (179 to 180 atoms): 2,089 to 2,324 s each on 16 vCPUs (AMD EPYC, Intel Xeon).", "r²SCAN single point with half a core hole, and its absorption at that density, in VASP, 2 runs (179 to 180 atoms): 1,735 to 2,855 s each on 16 vCPUs (AMD EPYC, Intel Xeon).", "LAK single point with a core hole, and its absorption at that density, in VASP, 2 runs (179 to 180 atoms): 1,758 to 2,084 s each on 16 vCPUs (AMD EPYC, Intel Xeon).", "LAK ground state, with core levels and field gradients, in VASP, 2 runs (179 to 180 atoms): 855 to 908 s each on 16 vCPUs (AMD EPYC)."]}